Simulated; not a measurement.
{"formula": "GaAl3P4", "space_group": "P-43m", "property": "a dopant's or impurity's charge states, levels and formation energy", "of": {"defect": "Mn on Al's site"}, "series": ["Guests on Al's site in GaAl3P4 (P-43m)", "Mn on Al's site in different crystals"], "results": {"r²SCAN": {"method": {"name": "r²SCAN supercell at one k-point, searched from several starting structures in PBEsol, corrected for its size, and set against HSE06's band edges, with the energies of the states that are stable or nearly so from a larger supercell of 96 atoms", "program": "VASP 6.6.1 for the supercells and the alignment of the band edges, and our DFT code for the host's permittivities, gap in HSE06 and competing phases, with our own scripts for the search, the relaxations and the size correction", "known_error": "As it's run here, against 45 measured levels of 3d metals on a site (19 in Si or Ge), this method was 0.21 eV off on average, or 17% of the gap (101% at worst), and mostly too high, where guessing mid-gap is 24% off. Any that it didn't find in the gap (8) count as at its edge. That missed our pass mark, since it often mistook the change from one guest to another. As it's run here, 30 levels of 3d metals were 0.19 eV from measured ones on average, or 22% of their mean depth, and mostly too high. Any that it didn't find in the gap (1) count as at its edge. The tests of the method as it's run here weren't blind: the calculation, and our rules for which values count, were refined after results on those cases had been seen, though nothing was fitted to them. With earlier builds and no larger supercell, a blind test passed our mark on 28 levels of Ti to Cu, nearly all in tetrahedral semiconductors, whose depths were 0.18 eV from measured ones on average (21% of the mean depth), though both in gaps of over 3.5 eV were 0.8 eV too high. Formation energies were checked only for 8 interstitial 3d metals in Si, and were 0.43 eV (16%) from measured ones on average, and mostly too low.", "formation_energies": "They are VASP's, all lowered by 0.01 eV, which is our DFT code's difference from it on single points at a charge of −1, each with its own elements. That is because VASP's PAW files here are lighter."}, "values": {"host_band_gap_in_HSE06_eV": 2.31, "stable_charges": [1, 0, -1], "transition_levels": [{"charges": "+1/0", "above_valence_band_eV": 0.44, "below_conduction_band_eV": 1.86}, {"charges": "0/-1", "above_valence_band_eV": 0.81, "below_conduction_band_eV": 1.49}], "formation_energy_with_fermi_level_at_valence_band_top_eV": {"+2": 0.97, "+1": 0.85, "0": 1.3, "-1": 2.11, "-2": 5.18}, "formation_energy_with_fermi_level_in_mid_gap_eV": 0.96, "growth_for_these_energies": {"favours_the_defect": "most", "chemical_potentials_from_elements_at_0_K_eV": {"Mn": -0.68, "Al": -0.93}, "in_equilibrium_with": ["solid MnP (structure from our own calculations)", "solid AlP from the Materials Project"]}, "unpaired_electrons": {"+1": 3, "0": 4, "-1": 5}}, "bader_charges": {"method": "Bader's partition of r²SCAN's density in our DFT code, on VASP's structures and spins, in units of e. They are usually much smaller than formal charges.", "by_the_cell's_charge": {"+1": {"guest": 0.99, "atom_that_it_replaces": 2.21, "nearest_neighbours": [{"element": "P", "count": 4, "mean_charge": -1.48, "in_the_perfect_crystal": -1.89}]}, "0": {"guest": 1.02, "atom_that_it_replaces": 2.21, "nearest_neighbours": [{"element": "P", "count": 4, "mean_charge": -1.6, "in_the_perfect_crystal": -1.89}]}, "−1": {"guest": 1.01, "atom_that_it_replaces": 2.21, "nearest_neighbours": [{"element": "P", "count": 4, "mean_charge": -1.72, "in_the_perfect_crystal": -1.89}]}}}, "second_code": {"method": "Our DFT code repeated the stable states in r²SCAN as single points on VASP's structures and spins, with its own PAW files and its own energies of the elements. It then searched each for a lower electronic state, with the spin free and the atoms held. The structures, the band edges, any change in a larger supercell and any hydrogen-like estimate are taken from the first calculation, so those aren't checked.", "levels_above_valence_band": {"(+1/0)": {"VASP_eV": 0.44, "dft_eV": 0.45, "difference_as_percent_of_the_gap": 0.3}, "(0/−1)": {"VASP_eV": 0.81, "dft_eV": 0.81, "difference_as_percent_of_the_gap": 0.0}}, "formation_energy_from_the_elements_in_mid_gap": {"VASP_eV": 1.22, "dft_eV": 1.21, "difference_as_percent": -0.8}, "search_by_charge": {"+1": "It found no state more than 0.05 eV lower.", "0": "It found no state more than 0.05 eV lower.", "−1": "It found no state more than 0.05 eV lower."}}}, "HSE06": {"method": {"name": "HSE06 supercell at one k-point, with the atoms relaxed from where r²SCAN left them after a search in PBEsol, and corrected for its size, with r²SCAN's changes of energy in a larger supercell of 96 atoms", "program": "Our DFT code, after the semilocal runs in VASP 6.6.1, with our own scripts for the search, the relaxations and the size correction", "known_error": "As it's run here, against 45 measured levels of 3d metals on a site (19 in Si or Ge), this method was 0.18 eV off on average, or 16% of the gap (101% at worst), where guessing mid-gap is 24% off. Any that it didn't find in the gap (7) count as at its edge. That missed our pass mark, since it often mistook the change from one guest to another. As it's run here, 30 levels of 3d metals were 0.18 eV from measured ones on average, or 21% of their mean depth. Any that it didn't find in the gap (5) count as at its edge. The tests of the method as it's run here weren't blind: the calculation, and our rules for which values count, were refined after results on those cases had been seen, though nothing was fitted to them."}, "values": {"host_band_gap_eV": 2.31, "stable_charges": [1, 0, -1], "transition_levels": [{"charges": "+1/0", "above_valence_band_eV": 0.18, "below_conduction_band_eV": 2.13}, {"charges": "0/-1", "above_valence_band_eV": 0.52, "below_conduction_band_eV": 1.79}]}}, "DD-RSH-CAM": {"method": {"name": "DD-RSH-CAM supercell at one k-point, with the atoms relaxed from where r²SCAN left them after a search in PBEsol, and corrected for its size, with r²SCAN's changes of energy in a larger supercell of 96 atoms", "program": "Our DFT code, after the semilocal runs in VASP 6.6.1, with our own scripts for the search, the relaxations and the size correction", "known_error": "As it's run here, against 42 measured levels of 3d metals on a site (19 in Si or Ge), this method was 0.23 eV off on average, or 19% of the gap (89% at worst), where guessing mid-gap is 24% off. Any that it didn't find in the gap (7) count as at its edge. That missed our pass mark, since it often mistook the change from one guest to another. It gave no value for 3 more. As it's run here, 27 levels of 3d metals were 0.44 eV from measured ones on average, or 51% of their mean depth. We count that as a miss. Any that it didn't find in the gap (7) count as at its edge. It gave no value for 3 more, which may be the harder ones. The tests of the method as it's run here weren't blind: the calculation, and our rules for which values count, were refined after results on those cases had been seen, though nothing was fitted to them."}, "values": {"stable_charges": null, "transition_levels": null}}}, "formation_energy_from_the_elements_in_mid_gap": {"about": "The guest comes from its element at 0 K, and any atom that it replaces returns to its own, so no compound limits their chemical potentials. The Fermi level is in the middle of HSE06's gap, and each method has its own lowest charge there. The elements have r²SCAN's structures and magnetic orders in each method, but for weak moments and moves worth under 0.05 eV, and any change that r²SCAN found in a larger supercell is added in each. Unless it's noted otherwise, the r²SCAN and rev-vdW-DF2 values are VASP's, shifted by our DFT code's difference from it on single points in r²SCAN. The HSE06 value comes from the same code and supercells as its levels, with no dispersion forces. The rev-vdW-DF2 value comes from single points in VASP on r²SCAN's structures and spins, at each charge within 0.5 eV of the lowest in r²SCAN. HSE06's and rev-vdW-DF2's formation energies haven't been checked against measurements. HSE06's value rests on elemental Mn, and a hybrid is poorly suited to a magnetic metal.", "r²SCAN": {"program": "VASP, shifted towards our DFT code", "charge": -1, "energy_eV": 1.21}, "HSE06": {"program": "our DFT code", "charge": -1, "energy_eV": 0.67, "by_charge_with_fermi_level_at_valence_band_top_eV": {"+1": 1.12, "0": 1.3, "−1": 1.82}}, "rev-vdW-DF2": {"program": "VASP, shifted towards our DFT code", "charge": -1, "energy_eV": 1.83}, "agreement": {"on_the_sign": "they agree", "spread_eV": 1.16, "spread_as_percent_of_the_mean_size": 94}}, "explaining_quantities": {"about": "These are for the first supercell, and the charges that came out stable, except those whose energy is only an estimate. Each functional relaxes from the last one's structure, and stops once it's predicted to gain under 8 meV more (16 in r²SCAN, after its first step), so distances may be a few hundredths of an Å off its own minimum, or still the last one's. One k-point can split bonds that should be equal, by as much as 6% for a soft centre in a narrow gap, and so a splitting of that size doesn't show a real distortion. A guest's move off its site may be false too. Orbitals are Kohn–Sham ones at the supercell's one k-point, which misses the band edges, and count from that functional's own valence-band top with no correction for the cell's charge, so they aren't transition levels. The nearest atoms needn't all be bonded.", "host_band_edges_on_r²SCAN's_structure_with_the_mean_potentials_aligned": {"r²SCAN": {"valence_band_top_eV": 0.0, "conduction_band_bottom_eV": 1.94}, "HSE06": {"valence_band_top_eV": -0.29, "conduction_band_bottom_eV": 2.02}}, "host_static_permittivity_in_r²SCAN_principal_values": [10.0, 10.0, 10.0], "r²SCAN": {"moments_and_shares": "within VASP's atomic spheres", "nearest_atoms_of_the_replaced_atom_Å": {"P": [2.37, 2.37, 2.37, 2.37]}, "by_charge": {"+1": {"nearest_atoms_Å": {"P": [2.33, 2.33, 2.34, 2.33]}, "guest_off_its_site_Å": 0.04, "largest_move_of_a_host_atom_Å": 0.09, "the_cell's_moment_μB": 3, "moment_on_the_guest_μB": 3.42, "highest_filled_orbital": {"eV": -0.14, "percent_on_the_guest": 32}, "lowest_empty_orbital": {"eV": 0.27, "percent_on_the_guest": 39}}, "0": {"nearest_atoms_Å": {"P": [2.37, 2.37, 2.37, 2.38]}, "guest_off_its_site_Å": 0.01, "largest_move_of_a_host_atom_Å": 0.08, "the_cell's_moment_μB": 4, "moment_on_the_guest_μB": 3.8, "highest_filled_orbital": {"eV": 0.1, "percent_on_the_guest": 35}, "lowest_empty_orbital": {"eV": 0.43, "percent_on_the_guest": 42}}, "-1": {"nearest_atoms_Å": {"P": [2.42, 2.42, 2.42, 2.42]}, "guest_off_its_site_Å": 0.01, "largest_move_of_a_host_atom_Å": 0.05, "the_cell's_moment_μB": 5, "moment_on_the_guest_μB": 4.18, "highest_filled_orbital": {"eV": 0.34, "percent_on_the_guest": 41}, "lowest_empty_orbital": {"eV": 2.37, "percent_on_the_guest": 28}}}}, "HSE06": {"moments_and_shares": "Hirshfeld's and Voronoi's, in our DFT code", "nearest_atoms_of_the_replaced_atom_Å": {"P": [2.37, 2.37, 2.37, 2.37]}, "by_charge": {"+1": {"nearest_atoms_Å": {"P": [2.38, 2.39, 2.41, 2.41]}, "guest_off_its_site_Å": 0.03, "largest_move_of_a_host_atom_Å": 0.08, "the_cell's_moment_μB": 3, "moment_on_the_guest_μB": 3.94, "highest_filled_orbital": {"eV": -0.3, "percent_on_the_guest": 11}, "lowest_empty_orbital": {"eV": 0.44, "percent_on_the_guest": 18}}, "0": {"nearest_atoms_Å": {"P": [2.41, 2.41, 2.41, 2.41]}, "guest_off_its_site_Å": 0.0, "largest_move_of_a_host_atom_Å": 0.09, "the_cell's_moment_μB": 4, "moment_on_the_guest_μB": 4.13, "highest_filled_orbital": {"eV": -0.08, "percent_on_the_guest": 14}, "lowest_empty_orbital": {"eV": 0.64, "percent_on_the_guest": 22}}, "-1": {"nearest_atoms_Å": {"P": [2.44, 2.44, 2.44, 2.44]}, "guest_off_its_site_Å": 0.0, "largest_move_of_a_host_atom_Å": 0.07, "the_cell's_moment_μB": 5, "moment_on_the_guest_μB": 4.45, "highest_filled_orbital": {"eV": 0.09, "percent_on_the_guest": 17}, "lowest_empty_orbital": {"eV": 2.81, "percent_on_the_guest": 4}}}}, "DD-RSH-CAM": {"moments_and_shares": "Hirshfeld's and Voronoi's, in our DFT code", "nearest_atoms_of_the_replaced_atom_Å": {"P": [2.37, 2.37, 2.37, 2.37]}, "by_charge": {"+1": {"is_settled": false, "nearest_atoms_Å": {"P": [2.45, 2.46, 2.48, 2.49]}, "guest_off_its_site_Å": 0.02, "largest_move_of_a_host_atom_Å": 0.12, "the_cell's_moment_μB": 3, "moment_on_the_guest_μB": 4.38, "highest_filled_orbital": {"eV": -0.32, "percent_on_the_guest": 9}, "lowest_empty_orbital": {"eV": 0.53, "percent_on_the_guest": 12}}, "0": {"is_settled": false, "nearest_atoms_Å": {"P": [2.46, 2.46, 2.47, 2.47]}, "guest_off_its_site_Å": 0.0, "largest_move_of_a_host_atom_Å": 0.12, "the_cell's_moment_μB": 4, "moment_on_the_guest_μB": 4.49, "highest_filled_orbital": {"eV": -0.12, "percent_on_the_guest": 10}, "lowest_empty_orbital": {"eV": 0.6, "percent_on_the_guest": 13}}, "-1": {"is_settled": false, "nearest_atoms_Å": {"P": [2.48, 2.48, 2.48, 2.48]}, "guest_off_its_site_Å": 0.0, "largest_move_of_a_host_atom_Å": 0.11, "the_cell's_moment_μB": 5, "moment_on_the_guest_μB": 4.64, "highest_filled_orbital": {"eV": -0.02, "percent_on_the_guest": 12}, "lowest_empty_orbital": {"eV": 2.99, "percent_on_the_guest": 2}}}}}, "structure": {"host": {"relaxed_in": "r²SCAN", "relaxed_by": "our DFT code", "cell": {"a": 5.473}, "sites": [["Ga", "1a", 0, 0, 0], ["Al", "3c", 0, 0.5, 0.5], ["P", "4e", 0.2502, 0.2502, 0.2502]], "starting_structure": "an ordered model of a disordered alloy, made by putting other elements into a structure from the Materials Project or the Crystallography Open Database and relaxing it with the learned potential PET-OMat"}, "defect_in_r²SCAN": {"supercell_vectors_Å": [[-5.473, -5.473, 5.473], [-5.473, 5.473, 5.473], [-5.473, 0.0, -10.945]], "the_16_nearest_atoms_from_the_guest_by_charge_Å": {"+1": [["P", 1.42, -1.27, -1.33], ["P", -1.41, -1.26, 1.35], ["P", 1.38, 1.35, 1.31], ["P", -1.39, 1.36, -1.29], ["Ga", -0.04, -2.66, -2.7], ["Ga", 0.06, -2.66, 2.71], ["Ga", 0.02, 2.75, -2.7], ["Al", -2.77, -2.69, -0.01], ["Ga", -0.01, 2.75, 2.71], ["Al", 2.78, -2.69, 0.02], ["Al", -2.77, 0.01, -2.71], ["Al", 2.78, 0.01, 2.73], ["Al", 2.79, 0.06, -2.75], ["Al", -2.78, 0.07, 2.77], ["Al", 2.78, 2.78, -0.03], ["Al", -2.77, 2.79, 0.05]], "0": [["P", -1.4, -1.31, 1.4], ["P", 1.4, -1.31, -1.4], ["P", 1.4, 1.3, 1.41], ["P", -1.4, 1.3, -1.4], ["Al", 2.73, 2.69, 0.0], ["Al", -2.73, -2.7, -0.01], ["Al", -2.73, 2.7, 0.0], ["Ga", 0.0, 2.69, -2.74], ["Al", 2.73, -2.7, 0.01], ["Ga", 0.0, 2.7, 2.74], ["Ga", 0.01, -2.7, 2.73], ["Ga", 0.0, -2.7, -2.74], ["Al", -2.77, -0.01, -2.78], ["Al", 2.77, -0.01, 2.78], ["Al", 2.79, 0.0, -2.77], ["Al", -2.79, 0.0, 2.78]], "-1": [["P", -1.39, -1.41, 1.39], ["P", 1.4, 1.39, 1.4], ["P", -1.39, 1.39, -1.4], ["P", 1.39, -1.4, -1.39], ["Al", -2.73, -0.03, 2.73], ["Al", -2.73, 2.73, -0.02], ["Ga", 0.02, 2.73, 2.73], ["Al", 2.73, 2.73, 0.02], ["Al", 2.73, -0.03, -2.73], ["Al", -2.73, 0.01, -2.74], ["Ga", -0.01, 2.73, -2.74], ["Al", 2.73, 0.01, 2.74], ["Al", -2.73, -2.74, 0.02], ["Al", 2.74, -2.74, -0.02], ["Ga", -0.02, -2.75, 2.74], ["Ga", 0.03, -2.75, -2.74]]}}}, "notes": {"on all the methods": ["Charges from +4 to −2 were calculated, in a supercell of 48 atoms whose images lie 9.5 Å apart. There, at one mean-value k-point, away from Γ, VASP relaxed 59 defect structures with PBEsol, and then, with r²SCAN, the best at each charge that the defect held. A relaxation stops, often at its first step in the second functional, once it is predicted to gain under 4 meV more in the first or 8 meV in the second (16 after its first step), and that gain is counted. One that runs out of steps may have up to 50 meV left. The size correction (after Kumagai and Oba) uses a static permittivity of 10.0. Of the structures in PBEsol, 24 began from random distortions, at charges of +2, +1, 0 and −1. Where PBEsol left other forms near the best there, the lowest few were relaxed in r²SCAN too. That stage found no clearly lower state that is counted.", "Every value leaves out spin–orbit coupling, which in r²SCAN narrows the host's gap by 0.02 eV (1%).", "The host was relaxed with its symmetry kept. On a coarser k-mesh that both codes took, VASP's gap with the supercell's PAW files differs from our DFT code's in HSE06 by +0.003 eV (+0.1%), and in DD-RSH-CAM by +0.009 eV (+0.4%).", "DD-RSH-CAM's share of exact exchange comes from the electronic permittivity in r²SCAN, and wasn't made self-consistent.", "The search can still miss a lower structure. In 91 settled defects of a random sample, twelve further random starting structures at each charge that they held lowered the least energy at some Fermi level by over 0.1 eV in 11, in r²SCAN's first supercell. The median of those falls was 0.4 eV (17% of the gap), and the largest 1.9 eV. Counting unstable charges too, 27 of 424 states fell by over 0.1 eV. This record's values include no such further random structures.", "To scale any error here, 0.1 eV is 4.3% of this crystal's gap in HSE06. The tests and other runs of ours that the methods' notes cite mostly used earlier builds of the programs."], "on r²SCAN": ["Aligned by the mean electrostatic potential, HSE06's valence-band top lies 0.29 eV below r²SCAN's, and its conduction-band bottom 0.08 eV above r²SCAN's, whose gap is 1.94 eV with the supercell's settings. Unless it is said below, a deep level stays put while those edges move, so its depth changes by that edge's shift.", "With r²SCAN, VASP also relaxed the states that are stable or nearly so in a larger supercell, of 96 atoms whose images lie 13.4 Å apart, and corrected them likewise. That changed their energies by −0.31 eV at +2, −0.20 eV at +1, −0.05 eV at 0 and 0.00 eV at −1. The results include those changes, while the structures and the relaxation that follows a capture are the first cell's. Any other charge takes the change of the nearest one that was repeated. Counting from the valence-band top, the first cell alone gave (+1/0) at 0.29 eV; (0/−1) at 0.77 eV. A still larger cell might move (+1/0) by up to as much again, either way.", "At a charge of +1, with three unpaired electrons and 86% of the atoms' spin on one Mn, it has 4 P at 2.33 Å, where Al had 4 P at 2.37 Å. At a charge of 0, with four unpaired electrons and 92% of the atoms' spin on one Mn, it has 4 P at 2.37 Å, where Al had 4 P at 2.37 Å. At a charge of −1, with five unpaired electrons and 96% of the atoms' spin on one Mn, it has 4 P at 2.42 Å, where Al had 4 P at 2.37 Å.", "These energies put the crystal 3 meV per atom above its competing phases of other formulas, which is within the functional's error, so it is taken as level with them, which narrows the chemical potentials' range or fixes them.", "Of that relaxation, 0.06 eV is the correction for the cell's size, mostly for the ions' polarisation beyond it. The motion and its forces are only those within the cell. By the forces that set off that motion, the phonons' mean energy is 36 meV, and so the Huang–Rhys factor is 7.0. That makes the band 0.22 eV wide at half its height in the cold, and 0.29 eV at 300 K. The two states' parabolas cross 1.6 eV up, which is the classical barrier to capture without light. Any error in HSE06's gap passes into these energies. Stiff modes rule the phonons' mean energy, so the Huang–Rhys factor is a lower bound. This isn't the light of a transition within Mn's own d or f shells, which wasn't calculated. In our tests of an earlier version of this method in GaN, emission peaks were 0.15 to 0.9 eV too low, or 4 to 26% of its gap.", "Where Mn has a partly filled d or f shell, its levels are less sure, since r²SCAN misplaces such a shell.", "No formation energy is given at a charge of +4, where the spin that lay lowest in PBEsol had some of its charge in a band, so that the one that was kept may be an excited state.", "With the Fermi level less than 0.19 eV below the conduction-band bottom its energy is below zero, so it would form until it had pushed the Fermi level back.", "At a charge of −2, where it isn't stable, the last carriers may be the band's own, which only so small a cell holds near the defect.", "The chemical potentials rest on energies at 0 K in r²SCAN, by our DFT code, of the elements, the host and any competing phases, each relaxed within its symmetry and searched for lower magnetic states in small cells. Those phases were picked from lists of known and predicted crystals by earlier calculations and learned potentials' estimates, so one may have been missed. Unmeasured cells that seem to be only the host with a little of the guest weren't counted.", "The formation energy depends only on the difference between the two chemical potentials, and other pairs may give the same.", "Only the nearest neighbours are listed, so longer bonds may be left out."], "on HSE06": ["Our DFT code then relaxed the perfect cell and seven of the defect's structures in HSE06, on the same lattice. The perfect cell's atoms hardly moved. The valence-band top and the gap of 2.31 eV are HSE06's by our DFT code for the crystal's own cell, whose atoms were relaxed likewise, but on a k-mesh and with its symmetry kept. That hardly changed the gap.", "At each structure's end our DFT code searched for a lower electronic state, with the net spin free. The atoms were held in that search, so it can miss a state that is lower only once they have moved. At a charge of +4 it found a state 1.16 eV lower, with a net moment of 2.0 μB, which isn't counted, since a carrier is in a band or a wide orbital there, which gains too much by exchange with itself in so small a cell.", "With r²SCAN, VASP also relaxed the states that are stable or nearly so in a larger supercell, of 96 atoms whose images lie 13.4 Å apart, and corrected them likewise. That changed their energies by −0.31 eV at +2, −0.20 eV at +1, −0.05 eV at 0 and 0.00 eV at −1. HSE06 wasn't run in that cell, and its energies at those charges are given the same changes. A still larger cell might move a level by up to as much again, either way. Any other charge takes the change of the nearest one that was repeated.", "Counting from the valence-band top, the study from r²SCAN's energies, in the same gap, has (+1/0) at 0.44 eV; (0/−1) at 0.81 eV.", "At a charge of +1, with three unpaired electrons and 80% of the atoms' spin on one Mn, it has 4 P at 2.38 to 2.41 Å, where Al had 4 P at 2.37 Å. At a charge of 0, with four unpaired electrons and 93% of the atoms' spin on one Mn, it has 4 P at 2.41 Å, where Al had 4 P at 2.37 Å. At a charge of −1, with five unpaired electrons and 89% of the atoms' spin on one Mn, it has 4 P at 2.44 Å, where Al had 4 P at 2.37 Å.", "In HSE06 some of the charge is in a band at a charge of −2, so that state is left out.", "The defect's own relaxation in HSE06 gained 0.02 eV at +4, 0.15 eV at +2, 0.07 eV at +1, 0.03 eV at 0 and 0.01 eV at −1.", "Of that relaxation, 0.06 eV is the correction for the cell's size, mostly for the ions' polarisation beyond it. The motion and its forces are only those within the cell. By the forces that set off that motion, the phonons' mean energy is 36 meV, and so the Huang–Rhys factor is 6.4. That makes the band 0.21 eV wide at half its height in the cold, and 0.28 eV at 300 K. The two states' parabolas cross 2.6 eV up, which is the classical barrier to capture without light. Any error in HSE06's gap passes into these energies. Stiff modes rule the phonons' mean energy, so the Huang–Rhys factor is a lower bound. This isn't the light of a transition within Mn's own d or f shells, which wasn't calculated. This hybrid's light, as it's calculated here, wasn't checked against measurement.", "Where Mn has a partly filled d or f shell, its levels are less sure, since its starting structures and spins come from semilocal functionals, and a hybrid too can misplace such a shell.", "Only the nearest neighbours are listed, so longer bonds may be left out."], "on DD-RSH-CAM": ["Our DFT code then relaxed the perfect cell and seven of the defect's structures in DD-RSH-CAM, on the same lattice. The perfect cell's atoms moved by up to 0.01 Å, which gained 0.01 eV, and the defect's structures were given the same moves beforehand. The valence-band top and the gap of 2.46 eV are DD-RSH-CAM's by our DFT code for the crystal's own cell, whose atoms were relaxed likewise, but on a k-mesh and with its symmetry kept. That widened the gap by 0.01 eV. DD-RSH-CAM's share of exact exchange falls from 100% at short range to 13% at long range, which is the inverse of the crystal's electronic permittivity, and is half way between at 0.4 Å.", "At each structure's end our DFT code searched for a lower electronic state, with the net spin free. The atoms were held in that search, so it can miss a state that is lower only once they have moved. For the states that count it found none more than 0.03 eV lower.", "With r²SCAN, VASP also relaxed the states that are stable or nearly so in a larger supercell, of 96 atoms whose images lie 13.4 Å apart, and corrected them likewise. That changed their energies by −0.31 eV at +2, −0.20 eV at +1, −0.05 eV at 0 and 0.00 eV at −1. DD-RSH-CAM wasn't run in that cell, and its energies at those charges are given the same changes. A still larger cell might move a level by up to as much again, either way. Any other charge takes the change of the nearest one that was repeated.", "Its levels in DD-RSH-CAM aren't settled, since at a charge of +1 a carrier has a wide orbital, which in so small a cell gains up to 0.2 eV too much by exchange with itself.", "Counting from the valence-band top, the study from r²SCAN's energies, in HSE06's gap of 2.3 eV, has (+1/0) at 0.44 eV; (0/−1) at 0.81 eV.", "These further numbers aren't settled. By DD-RSH-CAM's own states, at +4, +2, +1, 0, −1 and −2, (+1/0) lies 0.22 eV above the valence-band top, and (0/−1) lies 0.46 eV above the valence-band top. The energy of so spread a hole depends on the cell. At its one k-point, the perfect crystal's highest filled level lies 0.52 eV below the valence-band top, and the hole gains up to 0.24 eV by exchange with itself."]}, "run_times": ["HSE06 single point, with a search for lower states, in our DFT code, 2 runs (48 atoms): 78 to 125 s each on 8 vCPUs (AMD EPYC).", "HSE06 relaxation, with a search for lower states, in our DFT code, 8 runs (48 atoms): 37 to 806 s each on 8 vCPUs (AMD EPYC, Intel Xeon).", "HSE06 band edges of the host in our DFT code, 2 runs (8 atoms): 6 to 11 s each on 16 vCPUs (AMD EPYC, Intel Xeon).", "HSE06 relaxation of the host's own cell in our DFT code (8 atoms): 13 s on 8 vCPUs (AMD EPYC).", "DD-RSH-CAM single point, with a search for lower states, in our DFT code (48 atoms): 105 s on 8 vCPUs (AMD EPYC).", "DD-RSH-CAM relaxation, with a search for lower states, in our DFT code, 8 runs (48 atoms): 64 to 1,401 s each on 8 vCPUs (AMD EPYC, Intel Xeon).", "DD-RSH-CAM band edges of the host in our DFT code, 2 runs (8 atoms): 10 to 30 s each on 16 vCPUs (AMD EPYC, Intel Xeon).", "DD-RSH-CAM relaxation of the host's own cell in our DFT code (8 atoms): 17 s on 8 vCPUs (AMD EPYC).", "HSE06 single point of a reference in our DFT code, 2 runs (1 to 29 atoms): 7 to 716 s each on 8 vCPUs (AMD EPYC).", "r²SCAN single point, with a search for lower states, in our DFT code, 4 runs (48 atoms): 27 to 128 s each on 8 vCPUs (AMD EPYC, Intel Xeon).", "r²SCAN single point of a reference in our DFT code, 2 runs (1 to 29 atoms): 4 to 75 s each on 8 vCPUs (AMD EPYC)."]}